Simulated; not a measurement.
{"formula": "MgZn2TeO6", "space_group": "C2/c", "property": "lattice thermal conductivity", "of": {"temperature_K": 600}, "method": {"name": "the phonons' Boltzmann equation with three-phonon, four-phonon and isotope scattering, and wave-like tunnelling between branches, on forces from r²SCAN", "program": "The DFT code, phono3py 4.13 and FourPhonon 1.3, with our own scripts for the force constants", "known_error": "In our test of r²SCAN near 300 K on 7 crystals with such strongly damped phonons, it was typically a factor of 1.4 from the measured value, and mostly too low."}, "notes": ["The crystal is taken as perfectly ordered, and any mixing of its elements on one kind of site, as in a solid solution, would usually lower the conductivity, and greatly if their masses differ widely.", "The conductivity is a mean over directions, for the perfect lattice as it is at 0 K, whether or not that survives to this temperature.", "The force constants were fitted to the forces in 70 randomly displaced supercells, with Born charges found by perturbation theory with r²SCAN.", "The strongest bonds set the cubic forces' share, which says little of a loosely held atom.", "The carriers' medians are weighted by the heat that each mode carries, and that of the free path needn't be the product of the other two. These medians follow whichever modes still carry the heat, so more scattering can raise them.", "Branches are counted from the lowest at each wavevector.", "The phonons' mesh has 350 wavevectors, and a listed mode's share of the heat is that of all its equivalent wavevectors together. The modes nearest Γ also stand for the longer waves that the mesh misses, so their shares, and those of the lowest frequencies, depend on the mesh. The four-phonon rates are sampled at random, so the lifetime and share of a mode that is scattered mostly that way can be far off.", "Tunnelling between branches is in the conductivity, and is left out of the shares of the heat and of the medians.", "Wavevectors q are in the reciprocal axes of the conventional cell.", "The values leave out spin–orbit coupling.", "The remaining notes are on the crystal's structure and ground state.", "The gap of an oxide of Zn, Cd, In or tetravalent Sn in r²SCAN is often half the real one."], "caution": "Some of these results are doubtful; see the notes after them.", "values": {"conductivity_W_per_m_K": 2.1, "conductivity_by_axis_W_per_m_K": {"a": 2.3, "b": 2.4, "c": 1.7}, "isotopically_pure_conductivity_W_per_m_K": 2.1, "conductivity_in_100_nm_grains_W_per_m_K": 1.8, "conductivity_by_axis_within_one_100_nm_grain_W_per_m_K": {"a": 1.9, "b": 1.9, "c": 1.5}, "frequency_below_which_heat_is_carried_in_100_nm_grains_cm-1": {"50%": 60, "90%": 237}, "percent_of_heat_by_the_lowest_three_branches_in_100_nm_grains": 70, "lattice_thermal_diffusivity_mm2_per_s": 0.7, "isochoric_heat_capacity_MJ_per_m3_K": 3.04, "heat_carriers": {"median_free_path_nm": 14, "median_speed_km_per_s": 2.8, "median_lifetime_ps": 4.6, "percent_of_heat_capacity_that_carries_half_the_heat": 0.5}, "frequency_below_which_heat_is_carried_cm-1": {"50%": 50, "90%": 185}, "percent_of_heat_by_frequency_cm-1": {"0 to 50": 50, "50 to 100": 30, "100 to 150": 8, "150 to 200": 2, "200 to 250": 2, "250 to 300": 1, "300 to 350": 1, "350 to 400": 1, "over 400": 4}, "percent_of_heat_by_branch": {"1": 22, "2": 32, "3": 22, "4": 2, "5": 3, "6": 2, "7 to 60": 17}, "modes_that_carry_the_most_heat": [{"branch": 3, "at": "q = (0, 1/5, 0)", "equivalent_wavevectors": 2, "frequency_cm-1": 49, "speed_km_per_s": 6.2, "lifetime_ps": 12, "percent_of_heat": 5.0}, {"branch": 3, "at": "q = (1/5, 0, 0)", "equivalent_wavevectors": 2, "frequency_cm-1": 44, "speed_km_per_s": 6.4, "lifetime_ps": 13, "percent_of_heat": 4.7}, {"branch": 1, "at": "q = (1/5, 1/5, 0)", "equivalent_wavevectors": 4, "frequency_cm-1": 28, "speed_km_per_s": 3.4, "lifetime_ps": 19, "percent_of_heat": 3.9}, {"branch": 2, "at": "q = (0, 1/5, 0)", "equivalent_wavevectors": 2, "frequency_cm-1": 27, "speed_km_per_s": 3.5, "lifetime_ps": 23, "percent_of_heat": 3.2}, {"branch": 2, "at": "q = (1/5, 1/5, 0)", "equivalent_wavevectors": 4, "frequency_cm-1": 32, "speed_km_per_s": 3.1, "lifetime_ps": 16, "percent_of_heat": 2.9}, {"branch": 3, "at": "q = (1/5, 1/5, 0)", "equivalent_wavevectors": 4, "frequency_cm-1": 62, "speed_km_per_s": 5.4, "lifetime_ps": 5.4, "percent_of_heat": 2.9}, {"branch": 2, "at": "q = (0, 0, 1/7)", "equivalent_wavevectors": 2, "frequency_cm-1": 30, "speed_km_per_s": 3.2, "lifetime_ps": 21, "percent_of_heat": 2.6}, {"branch": 2, "at": "q = (0, 1/5, 1/7)", "equivalent_wavevectors": 4, "frequency_cm-1": 34, "speed_km_per_s": 3.5, "lifetime_ps": 10, "percent_of_heat": 2.4}], "heat_capacity_weighted_anharmonic_linewidth_percent_of_frequency": 5.8, "cubic_forces_at_classical_thermal_displacements_percent_of_harmonic": 22, "four_phonon_percent_of_heat_carrying_phonons_scattering": 16, "tunnelling_percent_of_conductivity": 26}, "structure": {"cell": {"a": 10.676, "b": 8.865, "c": 5.637, "beta": 110.11}, "sites": [["Mg", "4e", 0, 0.0944, 0.25], ["Zn", "8f", 0.2052, 0.4227, 0.1463], ["Te", "4e", 0, 0.7435, 0.25], ["O", "8f", 0.0877, 0.2493, 0.1061], ["O", "8f", 0.1054, 0.089, 0.6781], ["O", "8f", 0.1362, 0.4029, 0.7661]], "relaxed_in": "r²SCAN", "starting_structure": "a calculated one from the Alexandria database"}, "ground_state": {"method": "r²SCAN", "program": "dft", "energy_above_hull_meV_per_atom": 89, "magnetic_order": "none"}, "notes_on_the_results": {"notes": ["The conductivity would be 15% higher without four-phonon scattering, and unchanged in the relaxation-time approximation.", "Our own correction for the longest sound waves, which phono3py's mesh samples poorly, gives 12% of the conductivity.", "The grains' walls are taken to scatter every phonon. The conductivity in grains includes 0.55 W/(m K) of tunnelling, which was calculated again with the walls' scattering added to the modes' widths. The values by axis within one grain include tunnelling.", "Tunnelling isn't calculated again for the mean values without four-phonon scattering and with one isotope of each element, but is held at 0.55 W/(m K).", "By the fitted force constants, the lowest optical mode at Γ is 81 cm⁻¹, with 58% of its kinetic energy on Zn, 27% on Te and 13% on O; and the lowest mode of the waves that double the cell, at the zone-boundary point q = (1, 0, 0), is 42 cm⁻¹, moving the atoms mostly along c, with 37% of its kinetic energy on Zn, 33% on Te and 22% on O. A mode can be low because its atoms are heavy, so these shares needn't show which atom is held most loosely.", "At 600 K its phonons are strongly damped. Heat then also shifts their frequencies, which is left out, and can change the value by a third or more.", "A separate calculation of its harmonic spectrum, by frozen waves, found no imaginary mode at its own wavevectors.", "The remaining notes are on the crystal's structure and ground state.", "The crystal lies 89 meV per atom above another structure of this formula, one built by analogy with a form of Zn₂CoTeO₆, in space group C2/c too but with its atoms arranged differently."]}, "run_times": {"this_property": ["Drawing of randomly displaced supercells: 2 s on 4 vCPUs (Intel Xeon).", "r²SCAN single point, 70 runs: from 5 s (60 atoms, 2×2×2 k-mesh) to 37 s (100 atoms, 2×2×2 k-mesh) on 16 vCPUs, summing to 17 min.", "r²SCAN single point, 4 runs (80 atoms, 3 k-points): 15 to 48 s each on 4 vCPUs (Intel Xeon), summing to 2.0 min.", "r²SCAN DFPT permittivity and Born charges with their ground state (20 atoms, 60 k-points, further k-points of its own for the field's response): 34 s on 16 vCPUs (Intel Xeon).", "phono3py and FourPhonon, phonon Boltzmann transport with three-phonon scattering and randomly sampled four-phonon processes, after a fit of force constants to given forces (20 atoms, 350 three-phonon q-points): 5.4 min on 16 vCPUs (AMD EPYC).", "Together these used 6.2 vCPU-hours."]}}